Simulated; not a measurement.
{"formula": "LaRhO3", "space_group": "Pnma", "property": "relaxed structure and ground state", "method": {"name": "SCAN", "program": "VASP 6.6.1", "in_general": "The crystal is relaxed with density functional theory in VASP, a plane-wave PAW code, using SCAN, a meta-GGA functional, with spin. DFT starts from a learned potential's guess (PET-MAD or PET-OMat) where that lies near the starting structure, and from the starting structure too where the guess goes far. A few collinear magnetic orders are tried wherever a moment survives, and the relaxation keeps the starting symmetry unless such an order lowers it. All this is at 0 K, for perfectly ordered crystals, without zero-point energy, spin–orbit coupling, a Hubbard U or long-range dispersion forces. VASP gives the energies, forces and stresses, and our own optimiser moves the atoms and the cell, with the stress corrected for the finite cutoff."}, "structure": {"cell": {"a": 5.718, "b": 7.891, "c": 5.522}, "sites": [["La", "4c", 0.0572, 0.25, 0.4858], ["Rh", "4a", 0, 0, 0], ["O", "4c", 0.4737, 0.25, 0.5977], ["O", "8d", 0.2015, 0.5502, 0.6972]], "relaxed_in": "SCAN", "starting_structure": "a measured one from the Crystallography Open Database", "before_relaxation": {"space_group": "Pnma", "cell": {"a": 5.7, "b": 7.897, "c": 5.524}, "sites": [["La", "4c", 0.057, 0.25, 0.486], ["Rh", "4a", 0, 0, 0], ["O", "4c", 0.4796, 0.25, 0.5918], ["O", "8d", 0.2022, 0.5475, 0.697]]}}, "values": {"volume_Å3_per_atom": 12.46, "density_g_per_cm3": 7.73, "formation_energy_eV_per_atom": -2.463, "band_gap_eV": 1.05, "least_direct_gap_eV": 1.05, "magnetic_order": "none"}, "measured": ["Measured at 294 K: a = 5.700 Å, b = 7.897 Å and c = 5.524 Å (Macquart et al., Crystal Growth & Design, 2006; COD 4511446). The relaxed volume is 0.2% larger. In the measured cell, the relaxed fractional coordinates put every atom within 0.05 Å of its measured place."], "notes_on_the_results": {"notes": ["Relaxed LaRhO₃: space group Pnma, 20 atoms in the primitive cell, 12.46 Å³ per atom, 7.73 g/cm³", "Neighbours: La has 8 O at 2.35 to 2.77 Å [1 more O at 3.26 Å]. Rh has 6 O (2 at 2.05, 2 at 2.06 and 2 at 2.07 Å) [RhO₆ octahedron]. O1 has 2 Rh at 2.05 Å (148° apart) and 2 La at 2.35 and 2.46 Å. O2 has 2 Rh at 2.06 and 2.07 Å (148° apart) and 3 La (1 at 2.39, 1 at 2.63 and 1 at 2.77 Å). The shortest La–Rh distance is 3.21 Å, La–La 3.87 Å and Rh–Rh 3.95 Å.", "Formation energy: −2.463 eV per atom, from double hcp La (space group P6_3/mmc), fcc Rh (space group Fm-3m) and O₂ molecules.", "Magnetism: no moments survive from a start with parallel spins.", "Band gap (SCAN): 1.05 eV, direct, at Γ."]}, "run_times": {"this_calculation": ["VASP, SCAN single point (20 atoms, 24 k-points, spin-polarised, light settings): 24 min on 4 vCPUs (AMD EPYC).", "VASP, SCAN single point (20 atoms, 90 k-points): 5.5 min on 16 vCPUs (Intel Xeon).", "The learned potential PET-OMat, finite-difference Hessian to precondition DFT's relaxation (20 atoms): 10 s on 4 vCPUs (AMD EPYC).", "VASP, SCAN relaxation (20 atoms, 24 k-points, 7 steps): 12 min on 16 vCPUs (Intel Xeon).", "VASP, SCAN single point with band energies (20 atoms, 36 k-points, bands at 91 k-points): 44 min on 16 vCPUs (Intel Xeon).", "Together these used 18 vCPU-hours."]}}